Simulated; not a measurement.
{"material": "amorphous SiO₂/largely crystalline HfO₂ with an oxide layer of 50% Hg and 50% La", "family": "dipole layers between amorphous silica and largely crystalline hafnia", "design": {"dopant": "La", "codopant": "Hg", "share": 50}, "added_cations_1e14_per_cm2": {"Hg": 3.63, "La": 3.63}, "method": "Learned potentials made this structure. NEP89 quenched the two films, and PET-MAD relaxed them, and then, with every mass set to 25 u, melted the middle of the stack at 5000 K, held it at 3200 K for 4.5 ps, cooled it to 1400 K in 9 ps and then to 100 K, and relaxed it. r²SCAN at 500 eV (PAW, Γ point, dipole correction) then relaxed it for up to 12 steps, towards 0.12 eV/Å. Atoms tagged 0 stayed where the potentials put them, and those tagged 2 moved as one body. The undoped stacks' and crystalline oxides' values were calculated beforehand in the DFT code, with the same PAW files. A threshold shift is the vacuum step of a blank, which is the same stack with a layer of HfO₂, less this stack's.", "check_against_measurements": "This method missed its check: for six elements, differences between mean shifts were 0.32 V off, where 0.25 was allowed and predicting no change gives 0.44. That supports a large change's direction, and not its size. The other quantities are unchecked. No measured shift was compared for Hg.", "limits": "There is no silicon channel, gate metal or fixed charge, and the layer was put at the interface by hand. The potentials have no explicit long-range electrostatics. PET-MAD's energies favour large dipoles more than r²SCAN's do, so it probably exaggerates differences between layers. The slab's free faces can set its gap. The melt's height is fixed by an assumed volume for each oxide, which the added thickness mostly repeats.", "note": "This is one small glass. Its step scatters from glass to glass by 0.6 to 1.2 V, depending on the layer, so only the mean of many is a prediction. A state's shares are as the DFT code divides it among the atoms, and another division would give other shares.", "zero_of_the_shifts": "The blank only adds HfO₂ to HfO₂, which should shift nothing, yet its vacuum step lies 0.26 ± 0.05 V from that of the stack with no layer, for an unknown cause. So the zero of these shifts is unsure by about that much, and those from the blank were mostly more negative than the measured ones.", "r2SCAN": {"vacuum_step_hafnia_less_silica_eV": -0.469, "slab_gap_eV": 3.205, "highest_filled_state_shares": {"O": 0.94, "Si": 0.0, "Hf": 0.04, "La": 0.01, "Hg": 0.01}, "lowest_empty_state_shares": {"O": 0.53, "Si": 0.04, "Hf": 0.02, "La": 0.03, "Hg": 0.38}, "threshold_shift_V": -0.448, "largest_force_left_eV_per_angstrom": 0.73, "dopants": {"Hg": {"effective_coordination_number": 2.21, "oxygen_bond_angstrom": 2.037, "share_of_its_oxygens_on_Si": 0.5, "share_of_its_oxygens_on_Hf": 0.38}, "La": {"effective_coordination_number": 5.25, "oxygen_bond_angstrom": 2.448, "share_of_its_oxygens_on_Si": 0.25, "share_of_its_oxygens_on_Hf": 0.85}}, "Si_O_Si_bridges": 40, "oxygens_on_one_Si": 16, "O_O_bonds": 0}, "structure_from_the_learned_potentials": {"cell_angstrom": [10.5, 10.5, 30.0], "elements": "O O O O O O O O O O Si O O Si O Si O Si Si Si O O Si O Si Si O O O O O O O O O Si Si Si Si O O O O Si Si Si Si O O O O O O Si O Si Si Si O Si Si O O O Si O O O O O O O O O Hf O O Hf O O O O Hf Hf O Hf Hf O O O O O O O Hf Hf Hf O O O Hf O O O O Hf O O O O O Hf Hf O O O O Hf O O O Hf Hf O O Hf Hf O O O Hf O Hf O O Hf Hf O Hf O Hf O O O La O La La Hg Hg O O Hg O Hg O O O O La O O", "tags": "111111010110011001101100110001111110100000001100101011010100010101000000212212122222111121121111122112211112221212222211212122112222211111212211111111111111111111", "positions_angstrom": [[1.619, 5.089, 11.155], [2.162, 7.065, 17.198], [9.993, 6.176, 17.751], [1.082, 0.468, 10.458], [9.617, 5.264, 11.618], [7.79, 9.718, 15.818], [4.453, 9.65, 7.067], [8.478, 7.326, 10.816], [8.537, 1.467, 6.618], [6.197, 6.133, 14.084], [3.031, 5.599, 11.817], [7.376, 3.233, 5.305], [0.946, 4.693, 7.307], [2.504, 3.126, 13.063], [5.733, 0.051, 10.851], [6.876, 3.673, 9.228], [5.668, 2.308, 6.83], [5.731, 9.283, 11.852], [1.28, 2.075, 10.563], [7.638, 4.477, 6.346], [7.484, 4.801, 10.257], [6.983, 2.117, 9.69], [7.037, 1.801, 6.09], [3.736, 7.984, 9.126], [1.548, 8.209, 16.297], [10.261, 10.242, 9.828], [4.227, 7.091, 6.719], [0.634, 2.072, 6.898], [2.06, 8.692, 7.2], [9.608, 8.478, 13.126], [2.833, 6.958, 12.663], [4.122, 5.792, 10.647], [7.23, 9.054, 12.478], [10.473, 2.854, 11.164], [6.569, 2.521, 12.391], [10.15, 5.696, 7.33], [8.52, 5.724, 17.407], [1.544, 3.213, 7.636], [5.978, 0.838, 9.477], [6.539, 0.26, 5.713], [0.088, 8.867, 9.032], [5.784, 6.479, 8.695], [7.687, 3.846, 7.844], [4.573, 2.698, 7.956], [8.583, 1.613, 18.29], [4.81, 7.035, 9.872], [0.469, 8.68, 7.45], [9.09, 5.178, 6.205], [5.528, 7.926, 10.986], [5.279, 3.87, 8.87], [4.791, 9.456, 13.129], [10.352, 9.984, 6.675], [2.455, 2.274, 11.671], [8.636, 8.625, 11.822], [9.738, 0.863, 8.805], [0.363, 4.277, 11.832], [5.798, 6.813, 7.088], [8.791, 5.814, 10.298], [4.536, 1.378, 8.912], [9.944, 0.983, 7.205], [3.575, 8.362, 7.537], [7.538, 1.876, 17.084], [6.461, 5.6, 6.259], [0.423, 7.81, 15.18], [6.073, 9.755, 6.93], [2.849, 2.212, 14.32], [9.519, 5.755, 8.824], [6.605, 8.215, 6.778], [3.15, 3.108, 7.295], [6.627, 10.364, 8.345], [1.504, 2.949, 9.224], [10.481, 7.232, 6.933], [4.667, 1.401, 22.878], [0.99, 3.844, 13.304], [1.165, 8.122, 24.267], [1.162, 9.376, 22.684], [4.474, 6.355, 19.215], [6.414, 5.537, 23.167], [5.59, 8.784, 17.367], [1.167, 6.65, 22.88], [6.413, 4.162, 24.637], [8.161, 9.378, 22.684], [9.914, 5.539, 23.167], [4.666, 2.87, 24.269], [4.395, 3.874, 18.446], [1.544, 3.801, 20.616], [9.736, 9.51, 15.433], [9.962, 5.224, 20.874], [8.164, 6.653, 22.877], [0.842, 2.217, 19.939], [3.25, 0.073, 20.827], [1.168, 4.124, 22.687], [1.646, 8.05, 19.859], [2.667, 3.955, 16.484], [4.101, 2.439, 16.974], [0.2, 6.724, 19.556], [4.683, 4.524, 20.44], [2.916, 1.722, 24.695], [2.914, 4.163, 24.645], [5.344, 3.45, 15.683], [8.064, 9.478, 20.541], [9.91, 1.724, 24.694], [2.916, 6.974, 24.695], [6.364, 8.293, 19.992], [7.629, 5.436, 18.802], [6.507, 0.131, 17.162], [0.601, 9.323, 17.053], [6.414, 9.414, 24.642], [8.165, 1.406, 22.869], [4.665, 6.652, 22.876], [2.994, 5.501, 21.156], [9.912, 0.288, 23.168], [4.827, 1.362, 20.399], [6.413, 6.971, 24.694], [9.914, 6.974, 24.693], [4.671, 9.377, 22.682], [4.662, 4.125, 22.686], [2.914, 0.288, 23.167], [9.226, 8.008, 19.846], [9.727, 0.05, 21.021], [1.164, 1.4, 22.884], [6.153, 7.167, 18.423], [4.666, 8.122, 24.267], [6.387, 5.494, 21.086], [2.915, 9.415, 24.636], [8.164, 2.872, 24.263], [3.148, 5.418, 17.691], [6.364, 0.254, 21.095], [8.165, 4.13, 22.681], [6.419, 1.721, 24.692], [8.164, 8.122, 24.268], [9.913, 4.165, 24.638], [6.417, 0.285, 23.166], [5.132, 0.706, 15.753], [7.478, 6.852, 16.789], [7.909, 4.202, 20.516], [6.371, 5.068, 15.777], [6.144, 3.032, 20.52], [1.164, 2.873, 24.271], [10.051, 1.289, 17.723], [2.915, 5.535, 23.172], [9.91, 9.415, 24.639], [4.952, 6.176, 16.667], [1.614, 5.042, 19.022], [0.724, 2.505, 16.161], [9.184, 9.872, 10.946], [0.965, 0.051, 19.456], [5.257, 8.218, 15.064], [0.989, 7.702, 12.878], [6.384, 4.438, 12.905], [8.304, 4.55, 16.312], [2.876, 8.782, 15.463], [5.905, 1.547, 14.023], [7.938, 0.135, 18.804], [2.67, 0.171, 14.673], [3.399, 2.895, 20.686], [3.532, 4.374, 12.802], [8.619, 2.773, 19.399], [2.415, 1.367, 17.048], [3.756, 8.137, 20.748], [0.094, 0.592, 14.811], [5.021, 1.123, 18.418]]}, "structure_after_r2SCAN": {"cell_angstrom": [10.5, 10.5, 30.0], "elements": "O O O O O O O O O O Si O O Si O Si O Si Si Si O O Si O Si Si O O O O O O O O O Si Si Si Si O O O O Si Si Si Si O O O O O O Si O Si Si Si O Si Si O O O Si O O O O O O O O O Hf O O Hf O O O O Hf Hf O Hf Hf O O O O O O O Hf Hf Hf O O O Hf O O O O Hf O O O O O Hf Hf O O O O Hf O O O Hf Hf O O Hf Hf O O O Hf O Hf O O Hf Hf O Hf O Hf O O O La O La La Hg Hg O O Hg O Hg O O O O La O O", "tags": "111111010110011001101100110001111110100000001100101011010100010101000000212212122222111121121111122112211112221212222211212122112222211111212211111111111111111111", "positions_angstrom": [[1.606, 5.128, 11.094], [2.66, 6.984, 16.872], [10.6, 6.162, 17.711], [1.068, 0.482, 10.471], [9.604, 5.282, 11.601], [8.297, 9.853, 15.926], [4.453, 9.65, 7.067], [8.415, 7.33, 10.697], [8.537, 1.467, 6.618], [6.64, 6.133, 14.048], [3.012, 5.647, 11.766], [7.376, 3.233, 5.305], [0.946, 4.693, 7.307], [2.524, 3.2, 13.049], [5.765, 0.03, 10.841], [6.876, 3.673, 9.228], [5.668, 2.308, 6.83], [5.769, 9.263, 11.842], [1.274, 2.09, 10.578], [7.638, 4.477, 6.346], [7.481, 4.793, 10.243], [6.99, 2.111, 9.67], [7.037, 1.801, 6.09], [3.736, 7.984, 9.126], [2.098, 8.378, 16.304], [10.256, 10.242, 9.839], [4.227, 7.091, 6.719], [0.634, 2.072, 6.898], [2.06, 8.692, 7.2], [9.617, 8.23, 13.0], [2.858, 7.027, 12.57], [4.12, 5.78, 10.603], [7.259, 9.001, 12.478], [10.471, 2.881, 11.166], [6.271, 2.635, 12.246], [10.15, 5.696, 7.33], [9.122, 5.717, 17.369], [1.544, 3.213, 7.636], [5.978, 0.838, 9.477], [6.539, 0.26, 5.713], [0.088, 8.867, 9.032], [5.784, 6.479, 8.695], [7.687, 3.846, 7.844], [4.573, 2.698, 7.956], [9.011, 1.544, 18.341], [4.808, 7.034, 9.868], [0.469, 8.68, 7.45], [9.09, 5.178, 6.205], [5.536, 7.906, 10.986], [5.279, 3.87, 8.87], [4.872, 9.448, 13.143], [10.352, 9.984, 6.675], [2.45, 2.306, 11.68], [8.653, 8.556, 11.774], [9.738, 0.863, 8.805], [0.369, 4.317, 11.809], [5.798, 6.813, 7.088], [8.775, 5.812, 10.283], [4.536, 1.378, 8.912], [9.944, 0.983, 7.205], [3.575, 8.362, 7.537], [7.951, 1.943, 17.206], [6.461, 5.6, 6.259], [0.83, 8.403, 15.252], [6.073, 9.755, 6.93], [2.971, 2.363, 14.32], [9.519, 5.755, 8.824], [6.605, 8.215, 6.778], [3.15, 3.108, 7.295], [6.627, 10.364, 8.345], [1.504, 2.949, 9.224], [10.481, 7.232, 6.933], [5.267, 1.392, 22.841], [1.018, 3.926, 13.275], [1.764, 8.113, 24.231], [1.762, 9.367, 22.648], [5.069, 6.389, 19.187], [7.013, 5.529, 23.13], [6.102, 8.78, 17.348], [1.767, 6.642, 22.843], [7.013, 4.154, 24.601], [8.761, 9.369, 22.648], [10.514, 5.53, 23.131], [5.266, 2.862, 24.232], [4.983, 3.928, 18.437], [2.114, 3.871, 20.518], [10.315, 10.046, 16.103], [10.601, 5.21, 20.816], [8.764, 6.645, 22.84], [1.52, 2.403, 19.499], [3.813, 0.088, 20.842], [1.767, 4.116, 22.651], [2.285, 8.038, 19.804], [3.283, 4.028, 16.492], [4.665, 2.505, 16.994], [0.802, 6.754, 19.513], [5.27, 4.538, 20.405], [3.516, 1.714, 24.658], [3.514, 4.155, 24.609], [5.918, 3.493, 15.656], [8.636, 9.458, 20.529], [10.509, 1.716, 24.658], [3.516, 6.966, 24.658], [6.954, 8.272, 19.972], [8.255, 5.416, 18.775], [6.923, 0.152, 17.154], [1.399, 9.383, 17.414], [7.014, 9.406, 24.606], [8.765, 1.397, 22.832], [5.264, 6.644, 22.839], [3.58, 5.502, 21.113], [10.512, 0.279, 23.131], [5.404, 1.385, 20.422], [7.013, 6.963, 24.658], [10.514, 6.965, 24.657], [5.27, 9.368, 22.646], [5.261, 4.117, 22.65], [3.514, 0.28, 23.131], [9.808, 8.014, 19.794], [10.303, 0.087, 20.952], [1.763, 1.392, 22.848], [6.75, 7.182, 18.376], [5.266, 8.113, 24.23], [6.993, 5.481, 21.047], [3.514, 9.406, 24.6], [8.764, 2.863, 24.227], [3.758, 5.532, 17.647], [6.936, 0.249, 21.073], [8.764, 4.121, 22.645], [7.019, 1.712, 24.655], [8.763, 8.114, 24.232], [10.513, 4.157, 24.602], [7.016, 0.277, 23.13], [5.592, 0.746, 15.731], [8.078, 6.846, 16.768], [8.49, 4.192, 20.483], [6.968, 5.094, 15.728], [6.738, 3.029, 20.474], [1.764, 2.865, 24.235], [10.413, 1.054, 17.674], [3.515, 5.527, 23.135], [10.509, 9.407, 24.603], [5.564, 6.2, 16.646], [2.234, 5.152, 18.977], [1.279, 2.77, 16.516], [9.169, 9.862, 10.943], [1.644, 0.089, 19.532], [5.73, 8.29, 14.997], [1.021, 7.718, 12.886], [6.383, 4.488, 12.883], [8.911, 4.543, 16.275], [3.431, 8.971, 15.521], [5.937, 1.59, 13.886], [8.352, 0.094, 18.817], [2.961, 0.305, 14.681], [3.963, 2.913, 20.661], [3.528, 4.458, 12.768], [9.227, 2.696, 19.418], [2.974, 1.469, 17.084], [4.376, 8.125, 20.745], [0.591, 0.94, 15.072], [5.489, 1.134, 18.445]]}, "run_times": ["melt and quench of 2 cells with the learned potential PET-MAD, 64 runs (162 atoms): 2,483 to 5,645 s each on 4 vCPUs (AMD EPYC, Intel Xeon).", "r²SCAN relaxation, 117 runs (162 atoms): 129 to 1,489 s each on 16 vCPUs (AMD EPYC, Intel Xeon).", "HSE06 single point, 3 runs (162 atoms): 426 to 849 s each on 16 vCPUs (AMD EPYC, Intel Xeon)."]}